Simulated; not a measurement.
{"formula": "Ti3TaMo", "space_group": "C2/m", "property": "Bader charges", "method": {"name": "r²SCAN, with Bader's analysis of the density", "program": "our DFT code", "known_error": "In our tests on over 100 crystals, our DFT code's and VASP's mean charges of an element differed by 0.01 e in the median, and by about 0.3 e at most, in perchlorates, where our DFT code's match a calculation with all the electrons."}, "notes": ["Sites are numbered by element in the order of the structure's list, and are given only where an element's atoms differ by 0.05 e or more.", "A Bader charge is not an oxidation state: in a salt it's usually smaller, and in an alloy it also counts how the atoms share the space.", "Our own script averages the atoms' charges, and gives any maximum of the density on a bond between two like atoms of a non-metal or metalloid to those atoms.", "Electrons between the atoms, as in an electride, count as an atom's unless the density has a maximum there.", "The values leave out spin–orbit coupling."], "caution": "The crystal's structure or ground state is in some doubt; see the notes after the results.", "values": {"mean_charges_e": {"Ti": 0.66, "Ta": -0.53, "Mo": -1.46}, "charges_of_unlike_sites_e": {"Ti1": 0.77, "Ti2": 0.77, "Ti3": 0.45}, "mean_basin_volumes_Å3": {"Ti": 13.5, "Ta": 21.6, "Mo": 22.3}}, "structure": {"cell": {"a": 16.279, "b": 3.196, "c": 6.628, "beta": 101.37}, "sites": [["Ti", "4i", 0.0019, 0, 0.2199], ["Ti", "4i", 0.1919, 0, 0.8643], ["Ti", "4i", 0.4076, 0, 0.4545], ["Ta", "4i", 0.199, 0, 0.3441], ["Mo", "4i", 0.3959, 0, 0.9368]], "relaxed_in": "r²SCAN", "starting_structure": "a calculated one from the Alexandria database"}, "ground_state": {"method": "r²SCAN", "program": "our DFT code", "energy_above_hull_meV_per_atom": 55, "magnetic_order": "antiferromagnetic"}, "notes_on_the_results": {"notes": ["The remaining notes are on the crystal's structure and ground state.", "Only some starts reach its moments, and DFT often gives such a metal moments that the real one lacks, so this one's may not be real."]}, "run_times": {"this_property": ["Our DFT code, r²SCAN single point with Bader charges (20 atoms, 320 k-points, spin-polarised): 3.5 min on 16 vCPUs (AMD EPYC)."]}}